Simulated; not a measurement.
{"series": "A free film of a compound in the phase antipolar orthorhombic (Pbca) with (100) faces, 6 layers of cations thick, at its crystal's own lattice, with 3 × (H2O taken up) on each face of the cell", "what_changes": "the compound", "about": "These values are gathered from the members' own records, and the series may have further members that aren't given here. A pair of members is compared in the methods that have both. The methods disagree on it if two put it in opposite orders, each by more than any stated margin, and it's otherwise too close to tell if one is within that margin. Signs are counted likewise. A percentage is null where the mean size is within the margin. Agreement between methods doesn't show that they're right.", "quantities": [{"quantity": "the mean surface energy of its two faces, against free H2O at 0 K, in J/m²", "methods_and_checks": ["Single points, in VASP unless another code is named, on r²SCAN+rVV10 structures that the learned potential PET-MAD searched, at 0 K with static nuclei. One-shot HSE06 is HSE06's energy and levels on r²SCAN+rVV10's orbitals, without self-consistency. r²SCAN+rVV10's adsorption energies of water, with no vibrations, against 10 heats measured on oxides' powders: 39% off on average (our mark is 25%), and 10 are too large in size; the changes between them are 59% off (mark 50%), and 26 of 33 go the right way. This missed our marks. r²SCAN+rVV10's adsorption energies of water and ammonia, with no vibrations, against 6 from thermal desorption off single faces of TiO2 and MgO: 24% off on average (our mark is 25%), and 5 are too large in size; the changes between them are 40% off (mark 50%), and 6 of 6 go the right way. This met our marks. r²SCAN+rVV10's surface energies with water, against 7 measured on powders: 62% off on average (our mark is 25%), and 0 are too large in size; the changes between them are 92% off (mark 50%), and 13 of 17 go the right way. This missed our marks. A search with twice the effort, from another seed, found a lower form, by over 0.02 J/m², in 3 of 34 films with an ending or moved ions that keep their phase. The largest gain was 0.09 J/m², or 8% of their mean surface energy. The records give the forms so found, but a film with no such start may have missed as much."], "members": [{"member": "HfO2", "note": "The bare film that its change counts from is only metastable, 0.37 J/m² over one that has left the phase, in r²SCAN+rVV10. Some of its molecules are on no cation, and its levels depend on how those are turned, so they aren't compared.", "r²SCAN+rVV10": -0.498, "r²SCAN": -0.477, "PBEsol": -0.546, "LDA": -1.03, "one-shot HSE06": -0.282, "HSE06": -0.292}, {"member": "ZrO2", "note": "The bare film that its change counts from is only metastable, 0.33 J/m² over one that has left the phase, in r²SCAN+rVV10. Some of its molecules are on no cation, and its levels depend on how those are turned, so they aren't compared.", "r²SCAN+rVV10": -0.509, "r²SCAN": -0.486, "PBEsol": -0.542, "LDA": -0.999, "one-shot HSE06": -0.307, "HSE06": -0.317}, {"member": "Hf0.5Zr0.5O2", "note": "The bare film that its change counts from is only metastable, 0.36 J/m² over one that has left the phase, in r²SCAN+rVV10. Some of its molecules are on no cation, and its levels depend on how those are turned, so they aren't compared.", "r²SCAN+rVV10": -0.508, "r²SCAN": -0.487, "PBEsol": -0.55, "LDA": -1.02, "one-shot HSE06": -0.305, "HSE06": -0.315}], "agreement": {"margin": 0.02, "all methods": {"on_each_member's_sign": {"agree": 3, "disagree": 0}, "on_each_pair's_order": {"agree": 0, "disagree": 1, "too_close_to_tell": 2}}, "r²SCAN against r²SCAN+rVV10": {"on_each_member's_sign": {"agree": 3, "disagree": 0}, "on_each_pair's_order": {"agree": 0, "disagree": 0, "too_close_to_tell": 3}, "mean_difference": 0.0217, "mean_absolute_difference_as_percent_of_the_mean_size": 4.3, "mean_absolute_difference_in_changes_between_members_as_percent_of_their_mean_size": null}, "PBEsol against r²SCAN+rVV10": {"on_each_member's_sign": {"agree": 3, "disagree": 0}, "on_each_pair's_order": {"agree": 0, "disagree": 0, "too_close_to_tell": 3}, "mean_difference": -0.041, "mean_absolute_difference_as_percent_of_the_mean_size": 8.1, "mean_absolute_difference_in_changes_between_members_as_percent_of_their_mean_size": null}, "LDA against r²SCAN+rVV10": {"on_each_member's_sign": {"agree": 3, "disagree": 0}, "on_each_pair's_order": {"agree": 0, "disagree": 0, "too_close_to_tell": 3}, "mean_difference": -0.511, "mean_absolute_difference_as_percent_of_the_mean_size": 101.3, "mean_absolute_difference_in_changes_between_members_as_percent_of_their_mean_size": null}, "one-shot HSE06 against r²SCAN+rVV10": {"on_each_member's_sign": {"agree": 3, "disagree": 0}, "on_each_pair's_order": {"agree": 0, "disagree": 0, "too_close_to_tell": 3}, "mean_difference": 0.207, "mean_absolute_difference_as_percent_of_the_mean_size": 41.0, "mean_absolute_difference_in_changes_between_members_as_percent_of_their_mean_size": null}, "HSE06 against r²SCAN+rVV10": {"on_each_member's_sign": {"agree": 3, "disagree": 0}, "on_each_pair's_order": {"agree": 0, "disagree": 0, "too_close_to_tell": 3}, "mean_difference": 0.197, "mean_absolute_difference_as_percent_of_the_mean_size": 39.0, "mean_absolute_difference_in_changes_between_members_as_percent_of_their_mean_size": null}}}, {"quantity": "the film's energy over the compound's usual crystal, against free H2O at 0 K, in meV per cation", "methods_and_checks": ["Single points, in VASP unless another code is named, on r²SCAN+rVV10 structures that the learned potential PET-MAD searched, at 0 K with static nuclei. One-shot HSE06 is HSE06's energy and levels on r²SCAN+rVV10's orbitals, without self-consistency. r²SCAN+rVV10's adsorption energies of water, with no vibrations, against 10 heats measured on oxides' powders: 39% off on average (our mark is 25%), and 10 are too large in size; the changes between them are 59% off (mark 50%), and 26 of 33 go the right way. This missed our marks. r²SCAN+rVV10's adsorption energies of water and ammonia, with no vibrations, against 6 from thermal desorption off single faces of TiO2 and MgO: 24% off on average (our mark is 25%), and 5 are too large in size; the changes between them are 40% off (mark 50%), and 6 of 6 go the right way. This met our marks. r²SCAN+rVV10's surface energies with water, against 7 measured on powders: 62% off on average (our mark is 25%), and 0 are too large in size; the changes between them are 92% off (mark 50%), and 13 of 17 go the right way. This missed our marks. A search with twice the effort, from another seed, found a lower form, by over 0.02 J/m², in 3 of 34 films with an ending or moved ions that keep their phase. The largest gain was 0.09 J/m², or 8% of their mean surface energy. The records give the forms so found, but a film with no such start may have missed as much."], "members": [{"member": "HfO2", "note": "The bare film that its change counts from is only metastable, 0.37 J/m² over one that has left the phase, in r²SCAN+rVV10. Some of its molecules are on no cation, and its levels depend on how those are turned, so they aren't compared.", "r²SCAN+rVV10": -112.3, "r²SCAN": -86.4, "PBEsol": -107.1, "LDA": -252.7, "one-shot HSE06": -20.3, "HSE06": -22.1}, {"member": "ZrO2", "note": "The bare film that its change counts from is only metastable, 0.33 J/m² over one that has left the phase, in r²SCAN+rVV10. Some of its molecules are on no cation, and its levels depend on how those are turned, so they aren't compared.", "r²SCAN+rVV10": -120.7, "r²SCAN": -95.5, "PBEsol": -109.9, "LDA": -251.6, "one-shot HSE06": -31.1, "HSE06": -33.1}, {"member": "Hf0.5Zr0.5O2", "note": "The bare film that its change counts from is only metastable, 0.36 J/m² over one that has left the phase, in r²SCAN+rVV10. Some of its molecules are on no cation, and its levels depend on how those are turned, so they aren't compared.", "r²SCAN+rVV10": -118.6, "r²SCAN": -93.4, "PBEsol": -110.8, "LDA": -254.6, "one-shot HSE06": -29.5, "HSE06": -31.4}], "agreement": {"margin": 3.0, "all methods": {"on_each_member's_sign": {"agree": 3, "disagree": 0}, "on_each_pair's_order": {"agree": 0, "disagree": 0, "too_close_to_tell": 3}}, "r²SCAN against r²SCAN+rVV10": {"on_each_member's_sign": {"agree": 3, "disagree": 0}, "on_each_pair's_order": {"agree": 2, "disagree": 0, "too_close_to_tell": 1}, "mean_difference": 25.4, "mean_absolute_difference_as_percent_of_the_mean_size": 21.7, "mean_absolute_difference_in_changes_between_members_as_percent_of_their_mean_size": 8.3}, "PBEsol against r²SCAN+rVV10": {"on_each_member's_sign": {"agree": 3, "disagree": 0}, "on_each_pair's_order": {"agree": 1, "disagree": 0, "too_close_to_tell": 2}, "mean_difference": 7.93, "mean_absolute_difference_as_percent_of_the_mean_size": 6.8, "mean_absolute_difference_in_changes_between_members_as_percent_of_their_mean_size": 66.7}, "LDA against r²SCAN+rVV10": {"on_each_member's_sign": {"agree": 3, "disagree": 0}, "on_each_pair's_order": {"agree": 0, "disagree": 0, "too_close_to_tell": 3}, "mean_difference": -136.0, "mean_absolute_difference_as_percent_of_the_mean_size": 115.8, "mean_absolute_difference_in_changes_between_members_as_percent_of_their_mean_size": 113.1}, "one-shot HSE06 against r²SCAN+rVV10": {"on_each_member's_sign": {"agree": 3, "disagree": 0}, "on_each_pair's_order": {"agree": 2, "disagree": 0, "too_close_to_tell": 1}, "mean_difference": 90.2, "mean_absolute_difference_as_percent_of_the_mean_size": 77.0, "mean_absolute_difference_in_changes_between_members_as_percent_of_their_mean_size": 34.5}, "HSE06 against r²SCAN+rVV10": {"on_each_member's_sign": {"agree": 3, "disagree": 0}, "on_each_pair's_order": {"agree": 2, "disagree": 0, "too_close_to_tell": 1}, "mean_difference": 88.3, "mean_absolute_difference_as_percent_of_the_mean_size": 75.4, "mean_absolute_difference_in_changes_between_members_as_percent_of_their_mean_size": 35.7}}}, {"quantity": "the energy of the change from the bare film, against free H2O at 0 K, in eV for each (H2O taken up)", "methods_and_checks": ["Single points, in VASP unless another code is named, on r²SCAN+rVV10 structures that the learned potential PET-MAD searched, at 0 K with static nuclei. One-shot HSE06 is HSE06's energy and levels on r²SCAN+rVV10's orbitals, without self-consistency. r²SCAN+rVV10's adsorption energies of water, with no vibrations, against 10 heats measured on oxides' powders: 39% off on average (our mark is 25%), and 10 are too large in size; the changes between them are 59% off (mark 50%), and 26 of 33 go the right way. This missed our marks. r²SCAN+rVV10's adsorption energies of water and ammonia, with no vibrations, against 6 from thermal desorption off single faces of TiO2 and MgO: 24% off on average (our mark is 25%), and 5 are too large in size; the changes between them are 40% off (mark 50%), and 6 of 6 go the right way. This met our marks. r²SCAN+rVV10's surface energies with water, against 7 measured on powders: 62% off on average (our mark is 25%), and 0 are too large in size; the changes between them are 92% off (mark 50%), and 13 of 17 go the right way. This missed our marks. A search with twice the effort, from another seed, found a lower form, by over 0.02 J/m², in 3 of 34 films with an ending or moved ions that keep their phase. The largest gain was 0.09 J/m², or 8% of their mean surface energy. The records give the forms so found, but a film with no such start may have missed as much."], "members": [{"member": "HfO2", "note": "The bare film that its change counts from is only metastable, 0.37 J/m² over one that has left the phase, in r²SCAN+rVV10. Some of its molecules are on no cation, and its levels depend on how those are turned, so they aren't compared.", "r²SCAN+rVV10": -1.57, "r²SCAN": -1.417, "PBEsol": -1.365, "LDA": -1.749, "one-shot HSE06": -1.225, "HSE06": -1.227}, {"member": "ZrO2", "note": "The bare film that its change counts from is only metastable, 0.33 J/m² over one that has left the phase, in r²SCAN+rVV10. Some of its molecules are on no cation, and its levels depend on how those are turned, so they aren't compared.", "r²SCAN+rVV10": -1.463, "r²SCAN": -1.316, "PBEsol": -1.263, "LDA": -1.641, "one-shot HSE06": -1.148, "HSE06": -1.152}, {"member": "Hf0.5Zr0.5O2", "note": "The bare film that its change counts from is only metastable, 0.36 J/m² over one that has left the phase, in r²SCAN+rVV10. Some of its molecules are on no cation, and its levels depend on how those are turned, so they aren't compared.", "r²SCAN+rVV10": -1.513, "r²SCAN": -1.364, "PBEsol": -1.313, "LDA": -1.695, "one-shot HSE06": -1.188, "HSE06": -1.191}], "agreement": {"margin": 0.03, "all methods": {"on_each_member's_sign": {"agree": 3, "disagree": 0}, "on_each_pair's_order": {"agree": 3, "disagree": 0}}, "r²SCAN against r²SCAN+rVV10": {"on_each_member's_sign": {"agree": 3, "disagree": 0}, "on_each_pair's_order": {"agree": 3, "disagree": 0}, "mean_difference": 0.15, "mean_absolute_difference_as_percent_of_the_mean_size": 9.9, "mean_absolute_difference_in_changes_between_members_as_percent_of_their_mean_size": 5.6}, "PBEsol against r²SCAN+rVV10": {"on_each_member's_sign": {"agree": 3, "disagree": 0}, "on_each_pair's_order": {"agree": 3, "disagree": 0}, "mean_difference": 0.202, "mean_absolute_difference_as_percent_of_the_mean_size": 13.3, "mean_absolute_difference_in_changes_between_members_as_percent_of_their_mean_size": 4.7}, "LDA against r²SCAN+rVV10": {"on_each_member's_sign": {"agree": 3, "disagree": 0}, "on_each_pair's_order": {"agree": 3, "disagree": 0}, "mean_difference": -0.18, "mean_absolute_difference_as_percent_of_the_mean_size": 11.9, "mean_absolute_difference_in_changes_between_members_as_percent_of_their_mean_size": 3.7}, "one-shot HSE06 against r²SCAN+rVV10": {"on_each_member's_sign": {"agree": 3, "disagree": 0}, "on_each_pair's_order": {"agree": 3, "disagree": 0}, "mean_difference": 0.328, "mean_absolute_difference_as_percent_of_the_mean_size": 21.7, "mean_absolute_difference_in_changes_between_members_as_percent_of_their_mean_size": 28.0}, "HSE06 against r²SCAN+rVV10": {"on_each_member's_sign": {"agree": 3, "disagree": 0}, "on_each_pair's_order": {"agree": 3, "disagree": 0}, "mean_difference": 0.325, "mean_absolute_difference_as_percent_of_the_mean_size": 21.5, "mean_absolute_difference_in_changes_between_members_as_percent_of_their_mean_size": 29.9}}}, {"quantity": "the mean surface stress, in N/m", "methods_and_checks": ["Single points, in VASP unless another code is named, on r²SCAN+rVV10 structures that the learned potential PET-MAD searched, at 0 K with static nuclei. One-shot HSE06 is HSE06's energy and levels on r²SCAN+rVV10's orbitals, without self-consistency. It hasn't been checked against measurements. A search with twice the effort, from another seed, found a lower form, by over 0.02 J/m², in 3 of 34 films with an ending or moved ions that keep their phase. The largest gain was 0.09 J/m², or 8% of their mean surface energy. The records give the forms so found, but a film with no such start may have missed as much."], "members": [{"member": "HfO2", "note": "The bare film that its change counts from is only metastable, 0.37 J/m² over one that has left the phase, in r²SCAN+rVV10. Some of its molecules are on no cation, and its levels depend on how those are turned, so they aren't compared.", "r²SCAN+rVV10": -1.58}, {"member": "ZrO2", "note": "The bare film that its change counts from is only metastable, 0.33 J/m² over one that has left the phase, in r²SCAN+rVV10. Some of its molecules are on no cation, and its levels depend on how those are turned, so they aren't compared.", "r²SCAN+rVV10": -1.18}, {"member": "Hf0.5Zr0.5O2", "note": "The bare film that its change counts from is only metastable, 0.36 J/m² over one that has left the phase, in r²SCAN+rVV10. Some of its molecules are on no cation, and its levels depend on how those are turned, so they aren't compared.", "r²SCAN+rVV10": -1.4}]}]}